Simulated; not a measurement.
{"formula": "MgSc2O4", "space_group": "Fd-3m", "property": "band gap", "method": {"name": "HSE06, without phonons or spin–orbit coupling, but for the values that name the coupling", "program": "dft"}, "values": {"band_gap_eV": 5.73, "gap_type": "direct", "valence_top_at": "Γ", "conduction_bottom_at": "Γ", "least_direct_gap_eV": 5.73, "band_gap_with_spin_orbit_eV": 5.72}, "structure": {"origin_choice": 2, "cell": {"a": 8.747}, "sites": [["Mg", "8a", 0.125, 0.125, 0.125], ["Sc", "16d", 0.5, 0.5, 0.5], ["O", "32e", 0.2589, 0.2589, 0.2589]], "relaxed_in": "r²SCAN", "starting_structure": "a calculated one from the Alexandria database"}, "ground_state": {"method": "r²SCAN", "program": "dft", "energy_above_hull_meV_per_atom": 45, "band_gap_eV": 4.46, "magnetic_order": "none"}, "notes_on_the_results": {"notes": ["The gap with spin–orbit coupling is HSE06's, less the 0.01 eV that the coupling takes from the gap in r²SCAN on this structure."], "on_the_method": {"known_error": "In our tests on crystals other than halides to which it gave 4 to 6 eV, HSE06 missed 14 measured band gaps by 0.4 eV on average, nearly always too narrow, and 28 edges of absorption by as much, either way."}}, "run_times": {"this_property": ["HSE06 single point (14 atoms, 3×3×3 k-mesh): 5 s on 16 vCPUs (AMD EPYC).", "r²SCAN+SOC single point with band energies (14 atoms, 4×4×4 k-mesh, with a search for the band edges): 16 s on 16 vCPUs (AMD EPYC).", "Together these used 5.6 vCPU-minutes.", "Of these, the runs added for a study of the band edges with spin–orbit coupling used 4.3 vCPU-minutes."]}}